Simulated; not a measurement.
{"formula": "Tb2Ti2O7", "space_group": "Fd-3m", "property": "phonon spectrum", "method": {"name": "harmonic phonons by finite displacements in r²SCAN", "program": "Our DFT code for the forces and phonopy 4.13 for the interpolation, with our own scripts for the force constants and sums", "known_error": "In our tests of r²SCAN on insulators without moments, the highest optical frequency at Γ, without any longitudinal shift, was typically 1.3% from the measured one (91 crystals) and the entropy at 298 K 1.2% (62), with nine in ten within about 6 and 4%, but one soft polar mode was 30% too low."}, "notes": ["The force constants are from frozen waves at 3 distinct wavevectors, on a superlattice that is at least 14 Å across.", "The LO–TO splitting is from Born charges and ε∞ found by perturbation theory in our DFT code with r²SCAN.", "The sums over the modes are given whether or not the crystal survives to each temperature, and leave out anharmonicity and thermal expansion.", "The sums also lack the part of the 4f electrons that are held in the core.", "An instability between the calculated wavevectors could be missed, as could a weak one to a uniform strain.", "The Debye temperature is that of a Debye spectrum with the same mean frequency, and can lie far from the usual one, which rests on the sound waves.", "The dispersion's lines are in the reciprocal axes of the conventional cell, and run from Γ up to the wave that doubles the primitive cell. A point with * is interpolated, which is least sure for the lowest branches, and can make a real mode imaginary. At ζ = 0 the longitudinal modes have their shift for that direction.", "Our tests of these vibrations against measurement had no crystal with a partly filled 4f shell in the core.", "The remaining notes are on the crystal's structure and ground state.", "A real form can lie above another if it is made at high pressure or temperature. DFT can also misrank two forms, as r²SCAN puts rutile above anatase, and hcp Co above bcc.", "Tb is calculated as trivalent, with its 4f electrons held in the core, so their moment and levels are left out. Its PAW file is pslibrary's, regenerated with an added f projector that was set by agreement with VASP.", "Tb's filled 4f level can really lie above the anions' bands, and narrow the gap greatly.", "The gap in r²SCAN is usually too narrow, unless a real 4f level lies inside it."], "values": {"has_imaginary_modes": false, "highest_frequency_cm-1": 807, "optical_frequencies_at_gamma_cm-1": [16, 16, 16, 50, 50, 50, 56, 56, 56, 71, 71, 104, 104, 104, 166, 166, 166, 185, 185, 244, 244, 244, 253, 272, 272, 272, 293, 293, 293, 314, 314, 314, 331, 331, 359, 361, 361, 361, 416, 440, 440, 440, 453, 453, 453, 473, 473, 510, 535, 535, 535, 541, 541, 541, 577, 577, 577, 589, 589, 589, 780, 780, 780], "frequencies_at_zone_boundary_cm-1": {"L": [26, 44, 45, 45, 54, 54, 63, 63, 75, 75, 99, 122, 122, 166, 188, 188, 191, 191, 204, 204, 213, 221, 225, 232, 232, 269, 284, 288, 288, 288, 297, 297, 320, 320, 327, 357, 357, 364, 368, 368, 392, 392, 403, 422, 432, 432, 461, 462, 462, 479, 479, 480, 542, 571, 572, 572, 575, 578, 578, 599, 599, 600, 693, 785, 785, 798], "X": [38, 38, 46, 46, 52, 52, 66, 66, 102, 102, 120, 120, 163, 163, 185, 185, 205, 205, 221, 221, 228, 228, 236, 236, 254, 254, 274, 274, 287, 287, 317, 317, 327, 327, 352, 352, 355, 355, 365, 365, 382, 382, 420, 420, 424, 424, 425, 425, 472, 472, 481, 481, 555, 555, 565, 565, 586, 586, 595, 595, 602, 602, 746, 746, 795, 795]}, "dispersion_cm-1": {"(ζ, 0, 0)": {"ζ = 0": [0, 0, 0, 16, 16, 16, 50, 50, 50, 56, 56, 71, 71, 79, 104, 104, 140, 166, 166, 185, 185, 236, 244, 244, 253, 272, 272, 272, 293, 293, 293, 314, 314, 314, 314, 331, 331, 359, 361, 361, 416, 436, 440, 440, 453, 453, 453, 473, 473, 510, 529, 535, 535, 541, 541, 541, 577, 577, 577, 589, 589, 589, 719, 780, 780, 780], "ζ = 1/2*": [28, 28, 32, 38, 38, 60, 60, 66, 82, 88, 114, 114, 141, 153, 158, 158, 169, 180, 180, 192, 197, 224, 224, 229, 233, 263, 263, 285, 295, 297, 311, 311, 316, 325, 333, 333, 342, 342, 352, 361, 408, 425, 433, 438, 441, 441, 446, 446, 478, 488, 493, 493, 545, 560, 560, 567, 569, 582, 582, 593, 593, 600, 721, 774, 787, 787], "ζ = 1": [38, 38, 46, 46, 52, 52, 66, 66, 102, 102, 120, 120, 163, 163, 185, 185, 205, 205, 221, 221, 228, 228, 236, 236, 254, 254, 274, 274, 287, 287, 317, 317, 327, 327, 352, 352, 355, 355, 365, 365, 382, 382, 420, 420, 424, 424, 425, 425, 472, 472, 481, 481, 555, 555, 565, 565, 586, 586, 595, 595, 602, 602, 746, 746, 795, 795]}, "(ζ, ζ, 0)": {"ζ = 0": [0, 0, 0, 16, 16, 16, 50, 50, 50, 56, 56, 71, 71, 79, 104, 104, 140, 166, 166, 185, 185, 236, 244, 244, 253, 272, 272, 272, 293, 293, 293, 314, 314, 314, 314, 331, 331, 359, 361, 361, 416, 436, 440, 440, 453, 453, 453, 473, 473, 510, 529, 535, 535, 541, 541, 541, 577, 577, 577, 589, 589, 589, 719, 780, 780, 780], "ζ = 1/2*": [30, 43, 49, 56, 56, 57, 64, 68, 86, 120, 121, 148, 151, 156, 169, 177, 180, 191, 193, 206, 210, 218, 238, 239, 248, 249, 264, 276, 282, 291, 309, 310, 316, 322, 334, 344, 351, 361, 364, 367, 382, 398, 409, 425, 430, 448, 456, 459, 469, 476, 479, 480, 543, 564, 571, 571, 577, 581, 581, 598, 599, 600, 707, 770, 786, 804], "ζ = 1": [38, 38, 46, 46, 52, 52, 66, 66, 102, 102, 120, 120, 163, 163, 185, 185, 205, 205, 221, 221, 228, 228, 236, 236, 254, 254, 274, 274, 287, 287, 317, 317, 327, 327, 352, 352, 355, 355, 365, 365, 382, 382, 420, 420, 424, 424, 425, 425, 472, 472, 481, 481, 555, 555, 565, 565, 586, 586, 595, 595, 602, 602, 746, 746, 795, 795]}, "(ζ, ζ, ζ)": {"ζ = 0": [0, 0, 0, 16, 16, 16, 50, 50, 50, 56, 56, 71, 71, 79, 104, 104, 140, 166, 166, 185, 185, 236, 244, 244, 253, 272, 272, 272, 293, 293, 293, 314, 314, 314, 314, 331, 331, 359, 361, 361, 416, 436, 440, 440, 453, 453, 453, 473, 473, 510, 529, 535, 535, 541, 541, 541, 577, 577, 577, 589, 589, 589, 719, 780, 780, 780], "ζ = 1/4*": [20, 38, 38, 43, 43, 47, 59, 59, 72, 72, 77, 115, 115, 130, 157, 157, 165, 181, 181, 190, 190, 219, 219, 235, 243, 251, 279, 279, 295, 295, 295, 315, 316, 319, 319, 347, 347, 353, 353, 361, 409, 428, 428, 433, 443, 443, 456, 465, 465, 489, 503, 503, 541, 554, 562, 562, 576, 578, 578, 593, 595, 595, 707, 782, 782, 789], "ζ = 1/2": [26, 44, 45, 45, 54, 54, 63, 63, 75, 75, 99, 122, 122, 166, 188, 188, 191, 191, 204, 204, 213, 221, 225, 232, 232, 269, 284, 288, 288, 288, 297, 297, 320, 320, 327, 357, 357, 364, 368, 368, 392, 392, 403, 422, 432, 432, 461, 462, 462, 479, 479, 480, 542, 571, 572, 572, 575, 578, 578, 599, 599, 600, 693, 785, 785, 798]}}, "density_of_states": {"bin_width_cm-1": 50, "percent_of_modes": [5, 9, 6, 9, 9, 8, 10, 7, 8, 8, 2, 12, 2, 0, 2, 4, 1]}, "mean_frequency_cm-1": 339, "mean_frequency_by_element_cm-1": {"Tb": 111, "Ti": 274, "O": 422}, "debye_temperature_of_the_mean_frequency_K": 650, "widest_gap_cm-1": 88, "branch_groups": [{"branches": 62, "range_cm-1": [0, 605], "kinetic_energy_percent": {"O": 62, "Tb": 19, "Ti": 19}}, {"branches": 4, "range_cm-1": [693, 807], "kinetic_energy_percent": {"O": 93}}], "zero_point_energy_meV_per_atom": 63.0, "vibrational_free_energy_meV_per_atom": {"50 K": 62, "100 K": 60, "200 K": 49, "298 K": 30, "600 K": -65, "1000 K": -246}, "vibrational_entropy_J_per_K_mol_atoms": {"50 K": 2.7, "100 K": 6.7, "200 K": 15.0, "298 K": 22.0, "600 K": 37.2, "1000 K": 49.4}, "isochoric_heat_capacity_J_per_K_mol_atoms": {"50 K": 3.9, "100 K": 8.4, "200 K": 15.6, "298 K": 19.4, "600 K": 23.2, "1000 K": 24.3}, "isochoric_specific_heat_at_298_K_J_per_g_K": 0.407, "mean_on_site_force_constant_N_per_m": {"Tb": 203, "Ti": 283, "O": 196}, "rms_displacement_along_one_axis_at_298_K_Å": {"Tb": 0.113, "Ti": 0.106, "O": 0.076}, "rms_displacement_along_one_axis_at_0_K_Å": {"Tb": 0.039, "Ti": 0.047, "O": 0.055}}, "structure": {"origin_choice": 2, "cell": {"a": 10.119}, "sites": [["Tb", "16c", 0, 0, 0], ["Ti", "16d", 0.5, 0.5, 0.5], ["O", "8a", 0.125, 0.125, 0.125], ["O", "48f", 0.4208, 0.125, 0.125]], "relaxed_in": "r²SCAN", "starting_structure": "a calculated one from the Materials Project"}, "ground_state": {"method": "r²SCAN", "program": "our DFT code", "energy_above_hull_meV_per_atom": 16, "magnetic_order_without_4f_moments": "none"}, "notes_on_the_results": {"notes": ["The optical frequencies at Γ are without the shift of the longitudinal modes, which takes none above the highest.", "The zone's boundary is listed only where a wave doubles the cell. The softest mode there has 100% of its kinetic energy on Tb, and moves the atoms mostly across the wavevector. Tb moves furthest.", "The remaining notes are on the crystal's structure and ground state.", "The crystal lies 16 meV per atom above another structure of this formula, one from the Materials Project in space group P2_1."]}, "run_times": {"this_property": ["Our DFT code, r²SCAN single point (22 atoms, 4×4×4 k-mesh): 10 s on 4 vCPUs (AMD EPYC).", "Our DFT code, r²SCAN single point, 19 runs: from 9 s (22 atoms, 4×4×4 k-mesh) to 29 s (44 atoms, 32 k-points) on 16 vCPUs (AMD EPYC), summing to 5.7 min.", "Our DFT code, r²SCAN DFPT permittivity and Born charges with their ground state (22 atoms, 4×4×4 k-mesh, 6×6×6 k-mesh for the field's response in a reduced basis): 69 s on 16 vCPUs (AMD EPYC).", "phonopy, phonon spectrum and thermal properties from given force constants (22 atoms): 4 s on 4 vCPUs (AMD EPYC).", "phonopy, phonon density of states from given force constants (22 atoms): 2 s on 4 vCPUs (AMD EPYC).", "phonopy, phonon dispersion from given force constants (22 atoms): 1 s on 4 vCPUs (AMD EPYC).", "Together these used 1.9 vCPU-hours."]}}